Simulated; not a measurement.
{"formula": "CaInSn", "space_group": "P6_3/mmc", "property": "orbital make-up of the electronic states", "method": {"name": "r²SCAN, with Löwdin's projections of the states", "program": "our DFT code", "known_error": "In our tests on 61 crystals, our DFT code and VASP agreed within 0.05 eV on a centre and 1 point on a share nine times in ten, but another choice of orbitals often changes a share by 10 to 60% of itself, and typically moves a centre by 0.1 eV, or by 0.3 for an early metal's d and 0.7 for a metal's p."}, "notes": ["Our DFT code projects the states on free atoms' orbitals, made orthogonal by Löwdin's method, and our own script averages over energy, so counts and shares are approximate.", "A shell's centre is the mean energy of the middle 80% of its filled states, over all its element's atoms, and its marks are the means around their 10% and 90% points. Its count includes its share of the bonds, so a formally empty shell has one too.", "Energies are from the Fermi level, and states are counted down to −17 eV. A shell may have gaps between its marks, so its centre is a mean and needn't be a level. Weight in a distant band can pull a mark far out, and the centre too.", "Densities of states are of both spins, and are converged to about 5%, except beside narrow peaks and in dips. Those at the Fermi level are averaged over about 0.1 eV, so beside a steep edge they take in its tail.", "The rest of the states lies in shells that aren't named, such as most elements' outer s, or in no orbital, as between the atoms. Most metals' empty p shells aren't projected on, so their neighbours' counts and shares take in part of that weight.", "The empty d shell of Ca is projected on for the shares, and not for the counts.", "The d shell of Ca is wide enough to take in part of the neighbours' states, so its weight at the Fermi level can be too high.", "These states are calculated without spin–orbit coupling, which would split In 5p and Sn 5p."], "structure": {"cell": {"a": 4.714, "c": 17.925}, "sites": [["Ca", "2a", 0, 0, 0], ["Ca", "2b", 0, 0, 0.25], ["In", "4f", "1/3", "2/3", 0.1607], ["Sn", "4f", "1/3", "2/3", 0.6056]], "relaxed_in": "r²SCAN", "starting_structure": "a calculated one from the Alexandria database"}, "values": {"filled_shells": {"In 5s": {"electrons_per_atom": 1.2, "centre_eV": -6.56, "lower_mark_eV": -9.3, "upper_mark_eV": -3.2}, "In 5p": {"electrons_per_atom": 2.4, "centre_eV": -3.51, "lower_mark_eV": -8.2, "upper_mark_eV": -1.4}, "Sn 5s": {"electrons_per_atom": 1.4, "centre_eV": -7.84, "lower_mark_eV": -9.5, "upper_mark_eV": -3.7}, "Sn 5p": {"electrons_per_atom": 3.3, "centre_eV": -2.73, "lower_mark_eV": -6.0, "upper_mark_eV": -1.3}}, "states_at_the_fermi_level_per_eV_per_atom": 0.11, "mean_states_per_eV_per_atom_in_ranges_from_the_fermi_level": {"−1.5 to 0 eV": 0.22, "−0.3 to 0 eV": 0.062, "0 to 0.3 eV": 0.21, "0 to 1.5 eV": 0.58}, "shares_at_the_fermi_level_percent": {"Ca 3d": 28, "Sn 5p": 22, "In 5p": 16, "In 5s": 14, "Sn 5s": 5, "the rest": 14}, "states_at_the_fermi_level_per_eV_per_atom_of_its_element": {"Ca 3d": 0.091, "In 5s": 0.047, "In 5p": 0.051, "Sn 5s": 0.018, "Sn 5p": 0.072}}, "ground_state": {"method": "r²SCAN", "program": "our DFT code", "energy_above_hull_meV_per_atom": 16, "magnetic_order": "none"}, "notes_on_the_results": {"notes": ["Within 1.5 eV of the Fermi level the density of states, per eV and atom and averaged over about 0.1 eV, is highest (0.78) at the upper end of that range. Within 1.5 eV of the Fermi level it is lowest (0.055) at −0.25 eV."]}, "run_times": {"this_property": ["Our DFT code, r²SCAN single point with density of states, 2 runs (12 atoms, 243 k-points, 1,024-point k-mesh for the density of states): 13 to 46 s each on 16 vCPUs.", "Of these, the runs added for the analysis of the shells (methods run: r²SCAN) used 3.5 vCPU-minutes.", "Of these, the runs added for the analysis of the Fermi level (methods run: r²SCAN) used 12 vCPU-minutes.", "A calculation may also rest on runs that weren't added for it."]}}